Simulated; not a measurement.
{"material": "amorphous Ti₂₃La₆Te₇₁ oxide", "family": "optical oxide films and glasses", "design": {"base": "Te", "second": "Ti", "second_percent": 23, "third": "La", "third_percent": 6, "fourth": null, "fourth_percent": 0}, "nominal_atomic_percent": {"La": 2.02, "O": 66.33, "Te": 23.91, "Ti": 7.74}, "method": "One cell of this glass, which learned potentials quenched from the melt and DFT then relaxed. One cell's values scatter about the glass's. Springs kept the hot anions from pairing. So fast a quench leaves more disorder than a real glass has, and the composition may really crystallise or unmix. VASP then calculated the cells in r²SCAN+rVV10 at one k-point, without spin. A cell counts as relaxed if no force is over 0.15 eV/Å. A learned potential proposes how the ions follow a strain or a field, and directions in which it slides are pinned. That can leave one cell's modulus a fifth too high. The moduli are Voigt's averages, an upper bound. Neighbours are counted within 1.32 times the cation's usual distance to its three nearest anions, and their means are over the cations. The mean bond length averages each kind of bond's median. The formation energy is from the elements' crystals and molecules, whose runs had their own cutoff and k-meshes, with no correction. The electrons' responses are plain r²SCAN's. The spectrum is of independent electrons on a finer mesh, with the empty bands raised by HSE06's shift. Tauc's line is fitted where α is 30,000 to 200,000 per cm, and no gap is given where it ends well below the cells' lowest transitions. The index is at 633 nm, from ε∞ in a finite field, with that spectrum's dispersion.", "check_against_measurements": {"summary": "Against measurements on dense films and bulk glasses of oxides and oxynitrides, this method's mean error, and its root-mean-square error in a change, were: density 1% low and 5% (45 cases); Young's modulus 18% low and 21% (29 cases); index 1% high and 3% (34 cases); dielectric constant κ 3% low and 37% (76 cases); Tauc gap 13% low and 23% (31 cases, and 1 with no value). Over amorphous materials of all sorts, they were 1% high and 2% for 50 bond lengths, and 1% high and 13% for 53 coordination numbers. No formation energy or thermal conductivity was compared.", "properties": {"density": {"bar": "met", "least_change_taken_as_resolved": "12%"}, "Young's modulus": {"bar": "missed, with an error in a change of 21% (23% among films), against a bar of 11% and 64% for predicting no change", "least_change_taken_as_resolved": "26%"}, "refractive index": {"bar": "missed, with an error in a change of 4.1% among films, against a bar of 3.5% and 19% for predicting no change", "least_change_taken_as_resolved": "7%"}, "dielectric constant κ": {"bar": "missed, with an error in a change of 37% (45% among films), against a bar of 15% and 90% for predicting no change", "least_change_taken_as_resolved": "57%"}, "Tauc gap": {"bar": "missed, with an error in a change of 23%, against a bar of 9% and 39% for predicting no change", "least_change_taken_as_resolved": "26%"}, "mean bond length": {"bar": "missed, with an error in a change of 2.7% among films, against a bar of 2% and 22% for predicting no change", "least_change_taken_as_resolved": "4%"}, "mean coordination number": {"bar": "missed, with an error in a change of 13% (15% among films), against a bar of 10% and 69% for predicting no change", "least_change_taken_as_resolved": "17%"}}}, "atoms_in_the_cell": {"La": 2, "O": 67, "Te": 24, "Ti": 8}, "density_g_per_cm3": 5.146, "youngs_modulus_gpa": 51.624, "mean_coordination": 4.647, "mean_bond_length_angstrom": 2.003, "formation_energy_ev_per_atom": -1.767, "static_dielectric_constant": 26.151, "refractive_index": 2.175, "tauc_gap_ev": 3.797, "bulk_modulus_gpa": 34.733, "shear_modulus_gpa": 20.612, "electronic_dielectric_constant": 4.473, "hse06_gap_between_levels_at_gamma_ev": 3.872, "failures": [], "structure_from_the_learned_potential": {"cubic_cell_side_angstrom": 11.493, "positions_angstrom": {"La": [[3.017, 0.533, 3.041], [2.255, 5.385, 10.73]], "O": [[8.815, 4.0, 11.1], [4.897, 7.774, 7.538], [10.998, 2.748, 2.706], [2.261, 5.146, 4.619], [10.132, 5.775, 7.391], [2.327, 2.482, 8.12], [2.087, 11.024, 8.549], [2.036, 1.142, 5.543], [7.214, 3.76, 2.147], [10.27, 1.627, 5.184], [9.275, 11.393, 8.38], [2.622, 6.146, 7.034], [5.261, 1.977, 3.142], [4.764, 6.51, 5.211], [3.132, 9.774, 6.194], [4.352, 6.912, 0.342], [8.051, 9.906, 1.604], [10.983, 10.348, 6.139], [2.064, 10.214, 1.67], [0.149, 1.065, 7.409], [0.422, 10.047, 10.806], [10.637, 6.21, 0.952], [6.64, 6.902, 10.001], [0.253, 1.247, 9.961], [6.022, 9.14, 11.442], [9.411, 10.208, 3.83], [4.209, 2.733, 6.108], [7.213, 1.827, 5.59], [0.529, 6.987, 6.191], [6.65, 10.43, 3.92], [6.772, 1.778, 0.262], [0.995, 4.478, 9.019], [0.348, 4.01, 6.693], [6.974, 1.682, 8.898], [7.32, 9.382, 9.093], [11.359, 3.426, 0.037], [2.832, 7.077, 2.645], [4.062, 0.775, 0.859], [5.968, 4.098, 4.908], [2.426, 2.978, 2.895], [1.333, 1.236, 1.214], [5.634, 7.719, 2.806], [9.626, 7.987, 5.186], [4.698, 0.348, 5.168], [7.282, 11.174, 6.92], [11.244, 8.739, 1.859], [2.619, 3.159, 0.062], [10.159, 3.036, 8.889], [8.065, 5.966, 5.841], [9.275, 6.426, 9.777], [4.075, 6.053, 9.343], [8.962, 6.403, 3.167], [10.076, 8.812, 8.749], [4.546, 1.908, 9.964], [0.565, 6.949, 9.121], [7.592, 4.851, 8.56], [7.894, 6.161, 0.705], [4.622, 4.994, 2.739], [0.523, 6.894, 3.652], [1.497, 5.004, 1.64], [7.985, 11.23, 10.901], [4.683, 10.403, 8.476], [9.053, 3.946, 4.346], [1.492, 7.356, 0.217], [3.922, 9.75, 3.664], [0.493, 11.201, 3.919], [6.028, 4.344, 11.101]], "Te": [[7.834, 9.116, 3.282], [4.088, 8.303, 1.9], [0.293, 10.487, 1.182], [1.997, 7.006, 4.96], [4.979, 7.709, 10.176], [5.97, 5.724, 3.94], [5.032, 9.983, 5.195], [10.686, 7.686, 10.187], [3.226, 9.392, 8.06], [8.088, 1.382, 7.301], [9.763, 5.992, 4.907], [8.529, 9.754, 7.703], [3.319, 1.324, 7.002], [4.494, 5.947, 7.295], [9.152, 5.126, 1.618], [5.706, 3.122, 1.25], [0.163, 11.166, 8.903], [10.989, 9.308, 4.506], [2.926, 1.37, 10.97], [9.384, 2.284, 3.64], [7.871, 9.379, 11.13], [9.972, 2.462, 10.662], [8.405, 6.391, 7.869], [6.094, 0.66, 10.329]], "Ti": [[0.644, 7.015, 1.716], [7.431, 5.204, 10.534], [0.971, 2.952, 1.535], [0.529, 5.679, 7.583], [2.794, 4.738, 2.943], [5.598, 2.315, 4.868], [0.23, 0.54, 5.533], [0.474, 2.923, 8.09]]}}, "structure_relaxed_by_dft": {"cubic_cell_side_angstrom": 11.566, "positions_angstrom": {"La": [[2.996, 0.519, 3.051], [2.203, 5.408, 10.79]], "O": [[8.949, 4.069, 11.126], [4.829, 7.822, 7.609], [11.1, 2.82, 2.693], [2.255, 5.217, 4.633], [10.217, 5.832, 7.428], [2.34, 2.482, 8.071], [2.084, 11.159, 8.497], [2.042, 1.088, 5.57], [7.275, 3.784, 2.157], [10.361, 1.647, 5.15], [9.352, 11.436, 8.457], [2.606, 6.148, 7.1], [5.349, 2.017, 3.135], [4.781, 6.515, 5.281], [3.202, 9.904, 6.3], [4.398, 6.931, 0.378], [8.045, 9.908, 1.64], [11.048, 10.406, 6.122], [2.076, 10.301, 1.644], [0.104, 1.085, 7.421], [0.407, 10.12, 10.884], [10.734, 6.271, 0.979], [6.632, 6.889, 10.043], [0.298, 1.285, 9.982], [6.079, 9.114, 11.528], [9.423, 10.217, 3.869], [4.129, 2.744, 6.004], [7.093, 1.862, 5.856], [0.544, 7.049, 6.216], [6.666, 10.475, 3.935], [6.801, 1.751, 0.342], [1.044, 4.501, 9.005], [0.341, 4.069, 6.697], [7.053, 1.682, 9.062], [7.424, 9.393, 9.186], [11.493, 3.494, 11.562], [2.814, 7.147, 2.639], [4.07, 0.823, 0.904], [6.015, 4.122, 4.935], [2.439, 2.996, 2.894], [1.32, 1.251, 1.205], [5.61, 7.755, 2.843], [9.698, 7.996, 5.225], [4.703, 0.337, 5.137], [7.309, 11.234, 7.073], [11.369, 8.801, 1.877], [2.631, 3.165, 0.063], [10.283, 3.09, 8.932], [8.145, 5.96, 5.871], [9.342, 6.537, 9.8], [4.051, 6.092, 9.438], [9.055, 6.418, 3.192], [10.191, 8.864, 8.738], [4.604, 1.933, 10.102], [0.559, 6.952, 9.2], [7.698, 4.89, 8.617], [7.993, 6.22, 0.687], [4.639, 5.024, 2.803], [0.534, 6.965, 3.682], [1.536, 5.044, 1.649], [8.01, 11.266, 11.008], [4.65, 10.441, 8.71], [9.141, 3.953, 4.351], [1.538, 7.408, 0.225], [3.908, 9.794, 3.701], [0.52, 11.329, 3.889], [6.153, 4.321, 11.17]], "Te": [[7.835, 9.156, 3.322], [4.101, 8.33, 1.896], [0.302, 10.546, 1.172], [1.986, 7.066, 4.97], [5.001, 7.727, 10.283], [5.972, 5.761, 4.004], [5.017, 10.049, 5.209], [10.755, 7.778, 10.197], [3.202, 9.497, 8.163], [8.094, 1.374, 7.432], [9.814, 5.961, 4.936], [8.587, 9.818, 7.783], [3.338, 1.328, 6.975], [4.466, 5.997, 7.4], [9.249, 5.205, 1.607], [5.768, 3.125, 1.309], [0.166, 11.31, 8.903], [10.983, 9.303, 4.544], [2.982, 1.384, 11.05], [9.519, 2.321, 3.606], [7.915, 9.416, 11.23], [10.093, 2.552, 10.709], [8.492, 6.423, 7.907], [6.142, 0.667, 10.465]], "Ti": [[0.687, 7.094, 1.727], [7.496, 5.236, 10.593], [1.022, 2.973, 1.51], [0.565, 5.731, 7.61], [2.804, 4.763, 2.969], [5.608, 2.356, 4.898], [0.227, 0.506, 5.493], [0.492, 2.955, 8.068]]}}, "run_times": ["melt and quench on the learned potential PET-MAD-S 1.6 (with VASP's single points, to correct its pressure), 6 runs (98 to 101 atoms): 4,037 to 9,836 s each on 4 vCPUs (AMD EPYC, Intel Xeon).", "r²SCAN+rVV10 relaxation in VASP, 6 runs (98 to 101 atoms): 628 to 3,332 s each on 16 vCPUs (AMD EPYC, Intel Xeon).", "r²SCAN response to a field in VASP, 4 runs (98 to 101 atoms): 2,303 to 4,048 s each on 16 vCPUs (AMD EPYC).", "r²SCAN+rVV10 force constants in VASP, 4 runs (98 to 101 atoms): 679 to 1,067 s each on 16 vCPUs (AMD EPYC, Intel Xeon).", "r²SCAN+rVV10 elastic constants in VASP, 6 runs (98 to 101 atoms): 880 to 2,236 s each on 16 vCPUs (AMD EPYC, Intel Xeon).", "HSE06 levels in VASP, 4 runs (98 to 101 atoms): 191 to 399 s each on 16 vCPUs (AMD EPYC, Intel Xeon).", "r²SCAN optical spectrum in VASP, 4 runs (98 to 101 atoms): 759 to 2,117 s each on 16 vCPUs (AMD EPYC)."]}